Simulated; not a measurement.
{"material": "amorphous Sn₇₃In₂₇ oxide", "nominal_atomic_percent": {"In": 9.42, "O": 65.1, "Sn": 25.48}, "how_its_cells_were_made": "The learned potential PET-MAD-S 1.6 cooled 6 melts of about 102 atoms (starting temperature 3400 to 4000 K) at 75 to 88 K/ps, with its pressure corrected to DFT's, to 45% of their starting temperature, and then to 300 K in a few ps. VASP, in r²SCAN+rVV10 without spin, then relaxed each glass's atoms and volume at 0 K. Springs kept the hot anions from pairing. So fast a quench leaves more disorder than a real glass has, and the composition may really crystallise or unmix.", "cell": "Number 1 of 6. One cell's values scatter about the glass's.", "atoms_in_the_cell": {"In": 10, "O": 67, "Sn": 26}, "structure": {"method": "A learned potential's quench, last relaxed in r²SCAN+rVV10 by our DFT code.", "cubic_cell_side_angstrom": 11.001, "positions_angstrom": {"In": [[7.95, 9.54, 2.61], [3.89, 4.8, 6.25], [9.66, 8.22, 5.88], [10.27, 4.4, 0.45], [7.73, 9.47, 8.63], [0.63, 10.19, 4.24], [9.86, 2.87, 7.6], [6.21, 5.44, 3.48], [10.61, 7.72, 9.45], [8.09, 2.52, 2.79]], "O": [[6.45, 8.26, 7.45], [9.76, 0.81, 8.51], [4.18, 0.71, 3.29], [3.23, 4.32, 8.24], [9.65, 8.94, 7.82], [5.98, 6.23, 1.52], [0.22, 5.63, 2.05], [1.95, 0.39, 8.14], [0.9, 9.1, 6.29], [9.87, 2.9, 1.94], [1.51, 3.21, 3.33], [10.07, 9.5, 2.88], [3.6, 9.02, 5.31], [3.63, 8.99, 8.11], [0.43, 8.22, 0.59], [7.23, 10.98, 7.23], [8.21, 4.59, 3.7], [3.6, 3.26, 1.88], [2.16, 0.48, 5.05], [1.38, 8.44, 3.32], [2.85, 4.74, 10.96], [3.73, 8.69, 1.94], [4.43, 4.52, 4.26], [7.97, 0.53, 3.46], [8.54, 7.76, 9.81], [5.19, 7.43, 3.81], [6.16, 10.21, 1.53], [6.45, 6.05, 8.97], [8.54, 7.62, 1.77], [5.67, 4.11, 10.65], [8.21, 10.45, 10.47], [10.81, 0.5, 0.58], [8.27, 5.04, 0.21], [3.11, 6.23, 2.23], [4.23, 6.73, 7.07], [2.65, 3.01, 6.05], [0.72, 3.65, 8.55], [0.14, 5.82, 10.18], [5.9, 10.22, 5.03], [1.27, 6.93, 8.08], [1.09, 3.16, 0.67], [9.92, 10.46, 5.72], [3.36, 1.89, 9.53], [10.93, 1.14, 3.79], [0.49, 9.67, 9.42], [6.6, 6.25, 5.49], [5.62, 10.34, 9.46], [4.8, 1.27, 0.61], [5.79, 7.98, 10.64], [10.65, 3.77, 5.63], [8.11, 2.1, 6.07], [2.44, 6.5, 5.25], [1.92, 0.09, 1.88], [5.8, 3.94, 6.96], [10.28, 6.98, 4.29], [9.06, 6.16, 6.55], [5.35, 1.84, 5.2], [7.74, 1.85, 0.57], [3.43, 6.96, 9.99], [0.35, 1.59, 6.77], [8.24, 4.08, 8.17], [6.26, 3.35, 2.61], [4.46, 0.83, 7.27], [7.92, 8.86, 4.79], [9.48, 3.0, 10.0], [3.13, 10.16, 10.76], [6.7, 1.9, 9.16]], "Sn": [[4.67, 2.68, 3.5], [0.57, 1.78, 2.02], [6.3, 1.95, 7.12], [4.13, 0.12, 5.33], [9.63, 5.22, 4.86], [5.0, 7.51, 8.76], [4.04, 10.65, 1.62], [8.01, 0.1, 5.4], [3.75, 10.83, 8.92], [7.45, 6.86, 0.2], [1.04, 2.31, 5.05], [2.49, 7.89, 6.77], [10.68, 7.63, 2.37], [2.02, 4.58, 1.88], [2.19, 2.46, 7.95], [4.3, 7.09, 0.79], [7.45, 3.6, 10.03], [0.1, 10.59, 7.57], [6.0, 8.25, 5.46], [3.17, 7.64, 3.74], [1.86, 5.37, 9.25], [9.36, 1.08, 10.42], [4.08, 3.1, 10.93], [7.17, 5.47, 7.23], [6.46, 0.42, 10.89], [1.18, 10.01, 0.27]]}}, "density": {"method": "The volume that VASP's r²SCAN+rVV10 gave after the learned potential's quench.", "known_error": "It was 4% from the measured density (root mean square) in 45 oxide glasses and dense films.", "g_per_cm3": 6.62}, "thermal_conductivity": {"method": "Calculated by the harmonic theory of Allen and Feldman, in r²SCAN+rVV10 without spin, by our plane-wave PAW DFT code. That relaxed the cell's atoms again at its volume, to 0.003 eV/Å, and found its force constants by perturbation theory, at 500 eV and Γ. They were interpolated to 4×4×4 wavevectors, with the long-ranged forces of the Born charges. A mode's diffusivity sums its couplings to the others by the heat flux, and we gave that sum's delta function a Gaussian's standard deviation of 1 meV, which is four spacings of the lower half of the modes. The modes have Bose–Einstein statistics, and the structure is frozen at every temperature. Anharmonicity, the long free paths of sound waves, any electrons' heat and a film's interfaces are left out.", "known_error": "It usually reads low, and it failed its check on films. For about 55 bulk oxide glasses at room temperature, it gave a median 0.8 of the measured value, and 0.65 to 1.1 for eight in ten. About a quarter of those were measured as diffusivities, which we multiplied by our own heat capacities. For 19 oxide and nitride films the median was 0.8 too, but that range was 0.5 to 1.6, and it predicted the changes between one laboratory's films no better than assuming none. In–Zn and In–Ga–Zn oxides read 0.45 to 0.75, and no oxide of Hf or Zr could be checked. Other temperatures are nearly unchecked, and the cold values can be much lower still, as Si₃N₄'s was at 100 K.", "at_300_k_w_per_m_k": 0.821, "along_x_y_and_z_at_300_k_w_per_m_k": [0.773, 0.87, 0.821], "by_temperature_w_per_m_k": {"100 K": 0.451, "150 K": 0.598, "200 K": 0.7, "250 K": 0.771, "300 K": 0.821, "400 K": 0.883, "500 K": 0.917, "600 K": 0.937}}, "dielectric_response": {"method": "Perturbation theory in r²SCAN+rVV10 by our DFT code, on a shifted 2×2×2 mesh, with the ions' part from the harmonic modes at Γ. One soft mode can dominate that part in a cell.", "known_error": "These weren't themselves checked against measurements. In 356 oxide cells both constants were a median 2% above those of a method in VASP, whose static constant erred by about 25% against measured oxides. That one was 1.6 to 1.8 times too high for five of nine films with much La or Zr, and only 0.4 to 0.6 of the four highest measured constants, those of Nb₂O₅, SrTa₂O₆, LaLuO₃ and a bismuth borate.", "electronic_dielectric_constant": 4.34, "static_dielectric_constant": 14.0, "mean_born_charges_e": {"In": 3.44, "O": -2.09, "Sn": 4.06}}, "run_times": ["r²SCAN+rVV10 relaxation, perturbation theory with a field and Allen–Feldman sums in our DFT code (103 atoms): 865 s on 16 vCPUs (AMD EPYC)."]}